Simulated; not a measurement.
{"formula": "DyPt2In", "space_group": "P6_3/mmc", "property": "optical response and colour of a metal", "method": {"name": "r²SCAN", "program": "our DFT code", "known_error": "In our tests on 21 metals, its reflectance near 633 nm missed the measured one by 4 percentage points in the median, but by 19 to 28 in copper, TiN and AuAl₂, and in an earlier test by 38 in VN."}, "notes": ["The spectrum is that of independent particles, without local fields or spin–orbit coupling. The free electrons' damping isn't calculated, but taken as 0.1 eV. The transitions between bands are smeared by 0.1 eV, and their lifetimes, which would smooth peaks and dips, are left out.", "A reflectance is a flat surface's at normal incidence, and the colour is that of its mirror reflection in daylight. They and ε are means over polarisations. The film is free-standing and has that mean ε, and the sunlight is AM1.5G. The sphere is far smaller than the wavelength, and a value for a range is a mean over photon energy.", "The 4f electrons of Dy are held in the core, so every transition from or to them is missing.", "The lowest plasmon is taken as the first energy at which ε₁ rises through zero with an ε₂ under 2, or under 5 if that zero is sharp. The strongest peak of energy loss can lie far higher. Over 8 eV ε₁ often grazes zero, so the plasmon can be many eV wide, and another zero could have counted. Its energy hasn't been tested against measurement.", "The remaining notes are on the crystal's structure and ground state.", "Dy is calculated as trivalent, with its 4f electrons held in the core, so their moment and levels are left out. Its PAW file is pslibrary's, regenerated with an added f projector that was set by agreement with VASP.", "The ground state's values with spin–orbit coupling are our DFT code's without it, plus the changes that VASP finds in r²SCAN, since our DFT code can't add it with our PAW files that hold 4f electrons in the core."], "caution": "The crystal's structure or ground state is in some doubt; see the notes after the results.", "values": {"unscreened_plasma_energy_of_free_electrons_eV": 4.82, "least_unscreened_plasma_energy_over_polarisations_eV": 4.27, "polarisation_of_plasmon_and_onset": "across c", "lowest_plasmon_eV": 12.57, "interband_onset_eV": null, "reflectance_percent": {"450 nm": 45, "550 nm": 48, "633 nm": 56, "650 nm": 57}, "permittivity_at_633_nm": {"ε1": -3.9, "ε2": 13}, "interband_ε2": {"0.5 eV": 92, "0.75 eV": 50, "1 eV": 29, "1.25 eV": 21, "1.5 eV": 17, "2 eV": 13, "3 eV": 10, "5 eV": 7.8}, "plasmonic_quality_−ε1/ε2_at_633_nm": 0.29, "colour_CIELAB": {"L*": 76, "a*": 2, "b*": 5, "C*": 5}, "sunlight_absorbed_by_an_opaque_piece_percent": 39, "daylight_through_a_10_nm_film_percent": 34, "width_of_hyperbolic_range_eV": 0.0, "absorption_of_a_small_sphere_in_water_um2_per_um3": {"400 to 700 nm": 22, "700 to 1350 nm": 5.7}, "mean_interband_ε2_from_800_to_2500_nm": 38}, "structure": {"cell": {"a": 4.54, "c": 8.992}, "sites": [["Dy", "2c", "1/3", "2/3", 0.25], ["Pt", "4f", "1/3", "2/3", 0.5915], ["In", "2a", 0, 0, 0]], "relaxed_in": "r²SCAN", "starting_structure": "a calculated one from the Materials Project"}, "ground_state": {"method": "r²SCAN", "program": "our DFT code", "energy_above_hull_meV_per_atom": 0, "magnetic_order_without_4f_moments": "none"}, "notes_on_the_results": {"notes": ["The free electrons' plasma energy is 4.82 eV (5.1 across c and 4.3 along c). The plasmon is given for light polarised across c, where the crystal conducts best. That polarisation's ε₁ first rises through zero at 3.25 eV, but with an ε₂ of 9.9 that is too damped to count as a plasmon. The lowest zero that is sharp, or has little loss, is the plasmon at 12.57 eV.", "Up to 8 eV, the mean ε₂ of the transitions between bands has local peaks of 98 at 0.4 eV and 9.2 at 5.2 eV. For light polarised across c, the ε₂ of the transitions between bands is already over 1 at 0.3 eV, the lowest energy that is looked at, so no onset is given. A clear window, in which it stays under 1 just above the plasmon, is looked for only where the plasmon lies under 5 eV.", "Between 0.5 and 5 eV, a small sphere of it in water absorbs with its most prominent peak at 3.92 eV, where its cross-section for each volume is 51 μm² per μm³ and ε is −1.2 + 7.4i for the polarisation that absorbs most. The sphere's plasmon needs ε₁ near −3.5 and a small ε₂.", "From 5.69 eV to 6.10 eV, ε₁ is negative for one polarisation and positive for another, and that is the widest of several such stretches. But to count as hyperbolic it has to be larger in size than ε₂ in both, and no such range is 0.05 eV wide. Within that stretch it comes nearest at 5.76 eV, where ε is −1.1 + 6.5i across c and 0.92 + 5.8i along c.", "The remaining notes are on the crystal's structure and ground state.", "Learned potentials relaxed some other structures of this formula and put them higher, and DFT didn't calculate them, so one may still be lower."]}, "run_times": {"this_property": ["Our DFT code, r²SCAN single point with independent-particle optics (8 atoms, 500 k-points, 77 empty bands): 17 min on 4 vCPUs (AMD EPYC)."]}}